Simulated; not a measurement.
{"material": "Zr₂Ni on Si(001)", "family": "metallic compounds on silicon and germanium", "design": {"semiconductor": "Si", "face": "(001)", "contact": "Zr2Ni"}, "name": "Zr₂Ni on Si(001)", "semiconductor": "Si", "semiconductor_face": "(001)", "contact": "Zr2Ni", "contact_structure": "relaxed from COD 1539772", "contact_space_group": "I4/mcm", "spin": "none, so any magnetic order is left out", "terminating_element": null, "segregated_element": null, "method": "Periodic cells of alternating semiconductor and contact, each with two interfaces and its own orientation of the contact, which takes the strain. The learned potential PET-MAD chose each cell's endings and arrangement. Our DFT code then relaxed all but the semiconductor's middle in r²SCAN (PAW, 480 eV). A barrier joins r²SCAN's Fermi level to the bulk's HSE06 band edges through the electrostatic potential in that middle, with spin–orbit coupling in the valence edge. It and the interface energy are means of the cell's two interfaces. The interface energy is against the bulk semiconductor and the strained contact, whose strain energy is the learned potential's, at the chemical potentials given, and against the pure element for any added atoms. A relaxation has settled once its forces are under 0.12 eV/Å and the next step promises under 0.03 eV, or once they are under 0.35 eV/Å and two steps have gained under 0.03 eV.", "check_against_measurements": {"summary": "This method failed its comparison with measurements on such contacts. Against published barriers of 12 compound contacts on Si and Ge, half of them sputtered nitrides and most with one reading, it was 0.30 eV off (root mean square). The difference between two contacts was 0.36 eV off, which is worse than the 0.26 eV of predicting none, and had the right sign in only 7 of 18 pairs that differ by 0.2 eV or more. Three of the nitrides, including the worst miss, had an amorphous layer at the interface, which the calculation lacks, but it fails without them too. SiGe and interface energies are unchecked. So these values are this method's, and aren't known to be a real contact's.", "properties": {}}, "notes": ["every interface is clean and at 0 K; the search lets the outer 3 to 4 Å of each crystal mix, which for a reactive metal can take up most or all of the contact, as that may be only 11 Å thick", "the search is short and can miss the lowest arrangement, and the barriers have no image lowering or band bending", "the k-mesh is shifted to leave out the zone's centre, so states at a band's very edge aren't sampled; a negative barrier means that the Fermi level lies in the band, and its size is rough", "VASP supplied the band edges' small steps from the k-mesh to the true extrema, and the spin–orbit shift"], "caution": "Some of these results are doubtful; see the notes after them.", "electron_barrier_eV": 0.31, "hole_barrier_eV": 0.81, "hse06_band_gap_eV": 1.12, "interface_energy_J_per_m2": -0.94, "values_are": "means over the cells", "cells_without_a_result": 0, "barrier_standard_error_eV": 0.18, "barrier_standard_error_is": "from the difference between a cell's two interfaces", "chemical_potentials_against_the_elements_eV": {"Si": 0.0, "Zr": -0.23, "Ni": -0.47}, "cells": [{"contact_face": "(110)", "contact_strains_percent": [3.7, -0.9], "area_angstrom2": 74.0, "formula": "Ni18Si85Zr46", "electron_barrier_eV": 0.31, "hole_barrier_eV": 0.81, "interface_energy_J_per_m2": -0.94, "rough_electron_barriers_at_the_semiconductors_upper_and_lower_faces_from_the_field_in_its_middle_eV": [0.13, 0.48], "depth_of_the_deepest_atom_whose_bonding_differs_from_the_bulks_angstrom": 4.1, "k_mesh": [6, 2, 1], "largest_force_eV_per_angstrom": 0.118, "relaxation_settled": true, "thickest_mixed_layer_angstrom": 4.0, "contact_atoms": 64, "contact_atoms_over_3.6_angstrom_from_the_semiconductors": 28, "structure_from_the_learned_potential": {"lattice_angstrom": [[3.846, 3.846, 0.0], [-11.539, 7.693, 0.0], [6.968, -1.41, 38.538]], "species": ["Zr", "Zr", "Zr", "Ni", "Ni", "Ni", "Ni", "Ni", "Ni", "Zr", "Zr", "Zr", "Si", "Si", "Zr", "Zr", "Zr", "Zr", "Si", "Si", "Si", "Si", "Si", "Zr", "Zr", "Zr", "Si", "Zr", "Si", "Si", "Si", "Si", "Si", "Si", "Si", "Si", "Si", "Si", "Si", "Si", "Si", "Si", "Si", "Si", "Si", "Si", "Si", "Si", "Si", "Si", "Si", "Si", "Si", "Si", "Si", "Si", "Si", "Si", "Si", "Si", "Si", "Si", "Si", "Si", "Si", "Si", "Si", "Si", "Si", "Si", "Si", "Si", "Si", "Si", "Si", "Si", "Si", "Si", "Si", "Si", "Si", "Si", "Si", "Si", "Si", "Si", "Si", "Si", "Si", "Si", "Si", "Si", "Si", "Si", "Si", "Zr", "Zr", "Si", "Si", "Si", "Si", "Zr", "Si", "Zr", "Si", "Si", "Si", "Zr", "Zr", "Zr", "Zr", "Si", "Si", "Zr", "Zr", "Zr", "Ni", "Ni", "Ni", "Ni", "Ni", "Ni", "Zr", "Zr", "Zr", "Zr", "Zr", "Zr", "Zr", "Zr", "Zr", "Zr", "Zr", "Zr", "Ni", "Ni", "Ni", "Ni", "Ni", "Ni", "Zr", "Zr", "Zr", "Zr", "Zr", "Zr", "Zr", "Zr", "Zr"], "cartesian_positions_angstrom": [[1.422, 2.946, -16.19], [-4.903, 9.383, -16.088], [-3.416, 4.467, -15.938], [0.964, 5.832, -15.468], [-7.589, 9.907, -15.327], [-0.947, 3.789, -15.34], [-4.085, 6.888, -15.213], [-9.436, 8.112, -15.265], [-6.024, 4.935, -15.182], [-0.52, 0.856, -14.763], [-6.801, 7.359, -14.463], [-1.447, 6.452, -13.985], [0.622, 4.471, -13.748], [-3.847, 8.425, -13.546], [-6.16, 10.306, -13.155], [-4.571, 5.696, -12.891], [-1.713, 3.03, -12.935], [1.688, 2.176, -12.923], [-7.9, 8.25, -12.284], [-0.489, 0.455, -12.017], [-7.682, 5.998, -11.614], [-2.192, 5.253, -11.628], [-3.904, 3.495, -11.575], [0.385, 4.838, -10.938], [-5.737, 7.859, -10.673], [-2.44, 7.788, -10.596], [-7.911, 9.899, -10.593], [-9.636, 7.689, -10.325], [-0.184, 2.132, -10.322], [-4.109, 5.63, -10.051], [-1.835, 5.598, -9.012], [1.824, 2.116, -8.872], [-2.061, 1.975, -8.848], [-4.877, 9.605, -8.706], [-6.358, 5.824, -8.59], [-9.588, 7.716, -7.504], [-1.923, 7.612, -7.548], [-5.733, 7.768, -7.46], [1.929, 3.946, -7.449], [-1.946, 3.84, -7.476], [3.873, 3.834, -6.126], [-3.813, 7.651, -6.123], [-7.683, 7.742, -6.126], [-0.012, 3.851, -6.118], [-3.864, 3.851, -6.142], [0.0, 1.923, -4.76], [-7.693, 5.77, -4.76], [-7.693, 9.616, -4.76], [0.0, 5.77, -4.76], [-3.846, 5.77, -4.76], [-5.77, 9.616, -3.4], [-1.923, 5.77, -3.4], [-5.77, 5.77, -3.4], [1.923, 1.923, -3.4], [-1.923, 1.923, -3.4], [-9.616, 7.693, -2.04], [-1.923, 7.693, -2.04], [-5.77, 7.693, -2.04], [1.923, 3.846, -2.04], [-1.923, 3.846, -2.04], [-3.846, 7.693, -0.68], [0.0, 3.846, -0.68], [-3.846, 3.846, -0.68], [-7.693, 7.693, -0.68], [3.846, 3.846, -0.68], [-7.693, 5.77, 0.68], [0.0, 5.77, 0.68], [-3.846, 5.77, 0.68], [-7.693, 9.616, 0.68], [0.0, 1.923, 0.68], [-1.923, 5.77, 2.04], [1.923, 1.923, 2.04], [-1.923, 1.923, 2.04], [-5.77, 5.77, 2.04], [-5.77, 9.616, 2.04], [-1.923, 7.693, 3.4], [1.923, 3.846, 3.4], [-1.923, 3.846, 3.4], [-5.77, 7.693, 3.4], [-9.616, 7.693, 3.4], [0.0, 3.846, 4.76], [-7.693, 7.693, 4.76], [3.846, 3.846, 4.76], [-3.846, 3.846, 4.76], [-3.846, 7.693, 4.76], [0.015, 5.743, 6.104], [-7.669, 9.607, 6.137], [-0.059, 1.934, 6.065], [-3.88, 5.78, 6.142], [-7.601, 5.79, 6.158], [-1.917, 1.668, 7.477], [-9.739, 9.487, 7.406], [-1.911, 5.845, 7.43], [-5.666, 9.588, 7.512], [-5.711, 5.842, 7.699], [-7.76, 7.908, 8.605], [-0.218, 3.89, 8.57], [-10.451, 7.507, 8.843], [-3.122, 2.886, 9.084], [-5.023, 7.83, 8.999], [-1.684, 7.622, 8.994], [-3.457, 5.6, 9.748], [1.606, 2.166, 9.713], [2.644, 4.771, 10.077], [-7.627, 5.908, 10.417], [-7.68, 9.953, 10.606], [-1.735, 3.749, 10.803], [-0.643, 6.413, 11.481], [-9.306, 7.737, 11.502], [-5.896, 8.125, 11.547], [0.432, 2.73, 12.056], [-3.913, 6.327, 12.356], [1.597, 5.263, 12.598], [-6.81, 5.308, 12.908], [-8.062, 10.76, 13.193], [-2.006, 4.217, 13.411], [-7.474, 7.972, 13.816], [-5.529, 9.945, 13.844], [-2.302, 6.759, 13.961], [-4.428, 4.716, 13.975], [-0.885, 1.801, 14.331], [0.96, 3.687, 14.32], [-4.956, 7.361, 14.696], [-9.913, 8.728, 14.755], [0.131, 6.093, 14.935], [-7.876, 6.527, 16.127], [-2.847, 5.271, 16.415], [2.463, 3.969, 16.467], [-6.987, 9.511, 16.195], [-5.811, 4.373, 16.296], [-0.638, 3.191, 16.512], [-4.957, 7.396, 17.755], [0.202, 6.107, 17.97], [-9.949, 8.678, 17.854], [-7.461, 8.05, 18.549], [-2.391, 6.737, 18.642], [-1.0, 1.609, 18.713], [-5.537, 9.98, 18.528], [-4.317, 4.812, 18.644], [0.926, 3.535, 18.722], [-8.035, 10.613, 19.445], [-6.872, 5.462, 19.295], [-1.711, 4.162, 19.468], [-5.941, 8.48, 20.819], [-4.724, 3.234, 20.951], [0.502, 2.074, 20.996], [-8.918, 7.631, 20.885], [-3.873, 6.246, 20.908], [1.338, 5.038, 21.014]]}, "structure_relaxed_in_r2scan": {"lattice_angstrom": [[3.846, 3.846, 0.0], [-11.539, 7.693, 0.0], [6.946, -1.433, 38.493]], "species": ["Zr", "Zr", "Zr", "Ni", "Ni", "Ni", "Ni", "Ni", "Ni", "Zr", "Zr", "Zr", "Si", "Si", "Zr", "Zr", "Zr", "Zr", "Si", "Si", "Si", "Si", "Si", "Zr", "Zr", "Zr", "Si", "Zr", "Si", "Si", "Si", "Si", "Si", "Si", "Si", "Si", "Si", "Si", "Si", "Si", "Si", "Si", "Si", "Si", "Si", "Si", "Si", "Si", "Si", "Si", "Si", "Si", "Si", "Si", "Si", "Si", "Si", "Si", "Si", "Si", "Si", "Si", "Si", "Si", "Si", "Si", "Si", "Si", "Si", "Si", "Si", "Si", "Si", "Si", "Si", "Si", "Si", "Si", "Si", "Si", "Si", "Si", "Si", "Si", "Si", "Si", "Si", "Si", "Si", "Si", "Si", "Si", "Si", "Si", "Si", "Zr", "Zr", "Si", "Si", "Si", "Si", "Zr", "Si", "Zr", "Si", "Si", "Si", "Zr", "Zr", "Zr", "Zr", "Si", "Si", "Zr", "Zr", "Zr", "Ni", "Ni", "Ni", "Ni", "Ni", "Ni", "Zr", "Zr", "Zr", "Zr", "Zr", "Zr", "Zr", "Zr", "Zr", "Zr", "Zr", "Zr", "Ni", "Ni", "Ni", "Ni", "Ni", "Ni", "Zr", "Zr", "Zr", "Zr", "Zr", "Zr", "Zr", "Zr", "Zr"], "cartesian_positions_angstrom": [[1.429, 2.914, -16.19], [-4.902, 9.395, -16.113], [-3.398, 4.493, -15.967], [1.006, 5.842, -15.466], [-7.573, 9.914, -15.315], [-0.914, 3.85, -15.312], [-4.054, 6.913, -15.238], [-9.382, 8.107, -15.193], [-5.991, 4.952, -15.212], [-0.495, 0.854, -14.799], [-6.788, 7.322, -14.484], [-1.4, 6.533, -13.939], [0.65, 4.509, -13.72], [-3.794, 8.48, -13.543], [-6.134, 10.25, -13.127], [-4.468, 5.757, -12.939], [-1.655, 3.025, -12.935], [1.617, 2.178, -12.854], [-7.924, 8.226, -12.286], [-0.486, 0.423, -12.02], [-7.745, 5.968, -11.48], [-2.162, 5.282, -11.661], [-3.843, 3.552, -11.549], [0.384, 4.862, -10.947], [-5.778, 7.809, -10.576], [-2.376, 7.807, -10.576], [-7.907, 9.852, -10.543], [-9.69, 7.681, -10.315], [-0.176, 2.138, -10.337], [-4.09, 5.664, -10.115], [-1.761, 5.57, -9.036], [1.823, 2.118, -8.865], [-2.054, 1.966, -8.854], [-4.959, 9.628, -8.636], [-6.476, 5.814, -8.585], [-9.609, 7.733, -7.476], [-1.934, 7.608, -7.574], [-5.762, 7.739, -7.456], [1.942, 3.956, -7.444], [-1.95, 3.836, -7.482], [3.866, 3.835, -6.107], [-3.819, 7.647, -6.138], [-7.696, 7.734, -6.117], [-0.013, 3.849, -6.126], [-3.874, 3.851, -6.148], [0.0, 1.923, -4.76], [-7.693, 5.77, -4.76], [-7.693, 9.616, -4.76], [0.0, 5.77, -4.76], [-3.846, 5.77, -4.76], [-5.77, 9.616, -3.4], [-1.923, 5.77, -3.4], [-5.77, 5.77, -3.4], [1.923, 1.923, -3.4], [-1.923, 1.923, -3.4], [-9.616, 7.693, -2.04], [-1.923, 7.693, -2.04], [-5.77, 7.693, -2.04], [1.923, 3.846, -2.04], [-1.923, 3.846, -2.04], [-3.846, 7.693, -0.68], [0.0, 3.846, -0.68], [-3.846, 3.846, -0.68], [-7.693, 7.693, -0.68], [3.846, 3.846, -0.68], [-7.693, 5.77, 0.68], [0.0, 5.77, 0.68], [-3.846, 5.77, 0.68], [-7.693, 9.616, 0.68], [0.0, 1.923, 0.68], [-1.923, 5.77, 2.04], [1.923, 1.923, 2.04], [-1.923, 1.923, 2.04], [-5.77, 5.77, 2.04], [-5.77, 9.616, 2.04], [-1.923, 7.693, 3.4], [1.923, 3.846, 3.4], [-1.923, 3.846, 3.4], [-5.77, 7.693, 3.4], [-9.616, 7.693, 3.4], [0.0, 3.846, 4.76], [-7.693, 7.693, 4.76], [3.846, 3.846, 4.76], [-3.846, 3.846, 4.76], [-3.846, 7.693, 4.76], [0.014, 5.745, 6.112], [-7.674, 9.613, 6.149], [-0.062, 1.934, 6.07], [-3.901, 5.78, 6.156], [-7.607, 5.781, 6.152], [-1.915, 1.617, 7.517], [-9.756, 9.503, 7.438], [-1.914, 5.839, 7.432], [-5.647, 9.584, 7.535], [-5.75, 5.852, 7.719], [-7.713, 7.952, 8.645], [-0.237, 3.883, 8.587], [-10.393, 7.495, 8.871], [-3.144, 2.865, 9.082], [-4.992, 7.81, 9.004], [-1.715, 7.625, 9.001], [-3.464, 5.561, 9.751], [1.564, 2.147, 9.752], [2.688, 4.781, 10.09], [-7.647, 5.943, 10.384], [-7.639, 9.985, 10.625], [-1.743, 3.706, 10.826], [-0.666, 6.349, 11.462], [-9.298, 7.782, 11.547], [-5.883, 8.131, 11.536], [0.424, 2.743, 12.094], [-3.891, 6.366, 12.332], [1.625, 5.254, 12.609], [-6.773, 5.3, 12.893], [-8.039, 10.719, 13.244], [-2.019, 4.199, 13.432], [-7.461, 7.982, 13.786], [-5.489, 9.947, 13.842], [-2.314, 6.76, 13.978], [-4.411, 4.749, 13.974], [-0.874, 1.783, 14.373], [0.982, 3.676, 14.356], [-4.958, 7.395, 14.711], [-9.882, 8.686, 14.786], [0.117, 6.091, 14.927], [-7.873, 6.526, 16.146], [-2.858, 5.281, 16.409], [2.513, 3.941, 16.466], [-6.98, 9.501, 16.245], [-5.825, 4.383, 16.272], [-0.648, 3.222, 16.5], [-4.954, 7.386, 17.744], [0.197, 6.123, 17.961], [-9.932, 8.675, 17.861], [-7.448, 8.038, 18.57], [-2.386, 6.748, 18.634], [-1.0, 1.626, 18.664], [-5.523, 9.974, 18.527], [-4.318, 4.81, 18.634], [0.92, 3.552, 18.686], [-8.041, 10.622, 19.422], [-6.854, 5.452, 19.276], [-1.718, 4.163, 19.459], [-5.924, 8.481, 20.788], [-4.722, 3.21, 20.969], [0.505, 2.075, 20.938], [-8.913, 7.652, 20.881], [-3.878, 6.237, 20.863], [1.334, 5.022, 20.968]]}}], "notes_on_the_results": {"notes": ["the chemical potentials given are in the middle of the range that the two crystals allow; the search could add or remove atoms at those, as if from a reservoir, and the interface energy includes what that gained; had the two crystals been their only source, with pure elements left over, the same cells would give about −0.7 J/m², or less if those elements reacted in turn", "in its cell the two crystals have mixed, so the interface isn't abrupt: the barrier there is that of the mixed layer found, and not of the contact's own crystal and face, and the interface energy includes the heat of that reaction, as far as this thin cell and short search let it go"]}, "run_times": ["structure search with the learned potential PET-MAD, 4 runs (133 to 194 atoms): 599 to 909 s each on 16 vCPUs (AMD EPYC, Intel Xeon).", "r²SCAN relaxation in our DFT code (149 atoms): 200 s on 16 vCPUs (AMD EPYC).", "r²SCAN single point in our DFT code (149 atoms): 492 s on 16 vCPUs (AMD EPYC)."]}